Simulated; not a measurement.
{"formula": "Bi3Al5O12", "space_group": "Ia-3d", "property": "point defect", "of": {"defect": "Cl on O's site"}, "method": {"name": "HSE06 supercell at one k-point, with the atoms held where r²SCAN left them after a search in PBEsol, and corrected for its size", "program": "VASP 6.6.1, with our DFT code for the band gap and the permittivities, and pydefect 0.10.1 for the correction"}, "notes": ["A charge more negative than −1 would be unusual for this defect, and isn't counted. Its last electrons may be trapped on the host's atoms beside it.", "Only the nearest neighbours are listed, so longer bonds may be left out.", "In such a compound of Bi, HSE06's gap may be too wide as well as too narrow, and the levels' depths err with it.", "The remaining notes are on the crystal's structure and ground state.", "With spin–orbit coupling a gap in r²SCAN is usually too narrow, so it needn't be nearer the real one than the gap without."], "caution": "Some of these results are doubtful; see the notes after them.", "values": {"host_band_gap_eV": 4.36, "stable_charges": [1, -1], "further_charges_may_be_stable": true, "transition_levels": [{"charges": "+1/-1", "above_valence_band_eV": 3.5, "below_conduction_band_eV": 0.86}]}, "structure": {"cell": {"a": 12.269}, "sites": [["Bi", "24c", 0.125, 0, 0.25], ["Al", "16a", 0, 0, 0], ["Al", "24d", 0.375, 0, 0.25], ["O", "96h", 0.0343, 0.0464, 0.6468]], "relaxed_in": "r²SCAN", "starting_structure": "a calculated one from the Alexandria database"}, "ground_state": {"method": "r²SCAN", "program": "our DFT code", "energy_above_hull_meV_per_atom": 59, "magnetic_order": "none"}, "notes_on_the_results": {"notes": ["Charges from +1 to −3 were calculated, in a supercell of 80 atoms whose images lie 10.6 Å apart. There, at one mean-value k-point, away from Γ, VASP relaxed 19 defect structures with PBEsol, and then, with r²SCAN, the best at each charge that the defect held. A relaxation stops, often at its first step in the second functional, once it is predicted to gain under 4 meV more in the first or 8 meV in the second, and that gain is counted. One that runs out of steps may have up to 50 meV left. The size correction (after Kumagai and Oba) uses a static permittivity of 35.", "VASP then ran HSE06 on six of the defect's structures and on the perfect cell, with the atoms held. Those are the states that were stable in r²SCAN or might become so, and the hybrid hasn't tested any other charge. The valence-band top is the perfect cell's highest level, moved by r²SCAN's step from its k-point to the true top, and the gap of 4.4 eV is HSE06's by our DFT code. These values leave out spin–orbit coupling, which narrows the ground state's gap by 0.53 eV.", "The study in r²SCAN has these doubts. At a charge of 0 the electron is loosely trapped. In our tests such ones came out up to 1.1 eV deeper than in HSE06, so that charge's energy and levels aren't settled. At a charge of −3, but for the move of the conduction-band bottom to HSE06's, electrons are bound hardly more deeply than in the perfect crystal, if at all, and may lie on the host. So that charge isn't counted. Whether a charge more negative than −1 is stable isn't known, since that turns on an energy that this method can't give. The hybrid ran only on its structures, so a level beside a charge of −3 isn't settled here either.", "As the Fermi level rises through the gap, the defect's charge seems to go from +1 to −1, then −3. (+1/−1) lies 3.50 eV above the valence-band top and 0.86 eV below the conduction-band bottom. It takes more than one electron at once (negative U), and there the charge 0 lies 0.29 eV higher. (−1/−3) isn't settled, and came out 3.58 eV above the valence-band top and 0.78 eV below the conduction-band bottom. It takes more than one electron at once (negative U), and there the charge −2 lies 0.18 eV higher.", "Counting from the valence-band top, the study from r²SCAN's energies, in the same gap, has (+1/0) at 3.51 eV; (0/−1) at 3.63 eV; (−1/−3) at 3.70 eV. That study's energy at a charge of 0 isn't plain r²SCAN's, whose self-interaction tends to spread a carrier. The trapped electron's energy is taken from its orbital, as calculated in the same structure without that carrier. Not all of that study's levels are settled.", "At a charge of +1, it has 2 Al at 2.16 to 2.34 Å and 2 Bi at 2.77 Å, where O had 2 Al at 1.78 to 1.93 Å and 2 Bi at 2.40 to 2.55 Å, and lies 0.3 Å off the site. At a charge of −1, it has 2 Al at 2.16 to 2.33 Å and 2 Bi at 2.78 to 2.86 Å, where O had 2 Al at 1.78 to 1.93 Å and 2 Bi at 2.40 to 2.55 Å, and lies 0.3 Å off the site. At a charge of −3, it has 2 Al at 2.17 to 2.35 Å and 1 Bi at 2.82 Å, where O had 2 Al at 1.78 to 1.93 Å and 1 Bi at 2.40 Å, and lies 0.4 Å off the site, and one Bi atom has moved 0.8 Å away from the defect's site.", "With self-interaction taken out, the study in r²SCAN traps an electron 0.85 eV from the conduction-band bottom, at a charge of 0. Methods can differ by half an eV or more on such a carrier, even on one structure.", "The remaining notes are on the crystal's structure and ground state.", "The ground state's band edges weren't searched for again with spin–orbit coupling, so its gap with that may be too wide.", "Without spin–orbit coupling, a wide gap in r²SCAN of an oxide of Bi is typically within about 10% of the measured edge of absorption."], "on_the_method": {"known_error": "Twenty donors' levels were 0.13 eV from measured ones on average, but the eight deeper than 0.1 eV were 0.3 off and the worst 1.2."}}, "run_times": {"this_property": ["Our DFT code, r²SCAN single point (80 atoms, 3×3×3 k-mesh): 10 s on 16 vCPUs (AMD EPYC).", "Our DFT code, HSE06 single point (80 atoms, 2×2×2 k-mesh): 2.2 min on 32 vCPUs (AMD EPYC).", "Our DFT code, r²SCAN single point with band energies (80 atoms, 3×3×3 k-mesh, bands at 4 k-points): 12 s on 16 vCPUs (AMD EPYC).", "Our DFT code, r²SCAN DFPT Γ-point phonons, permittivity and Born charges with their ground state (80 atoms, 3×3×3 k-mesh, further k-points of its own for the field's response): 4.6 min on 16 vCPUs (AMD EPYC).", "pydefect, finite-size charge corrections, 31 runs: 2 to 3 s each on 4 vCPUs, summing to 66 s.", "Its runs, timed or not, include those on the perfect crystal, and the semilocal search for the defect's structures."]}}